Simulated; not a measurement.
{"formula": "Be2SnGeP4", "space_group": "I-4", "property": "point defect", "of": {"defect": "Sn on Ge's site"}, "method": {"name": "r²SCAN supercell at one k-point, searched from several starting structures in PBEsol, corrected for its size, and set against HSE06's band edges", "program": "VASP 6.6.1, with our DFT code for the band edges and the permittivity, and pydefect 0.10.1 for the correction"}, "notes": ["Charges from +2 to −2 were calculated, in a supercell of 48 atoms whose images lie 9.9 Å apart. There, at one mean-value k-point, away from Γ, VASP relaxed 14 defect structures with PBEsol, and then, with r²SCAN, the best at each charge that the defect held. A relaxation stops, often at its first step in the second functional, once it is predicted to gain under 4 meV more in the first or 8 meV in the second, and that gain is counted. One that runs out of steps may have up to 50 meV left. The size correction (after Kumagai and Oba) uses a static permittivity of 11.3 to 11.4 by axis.", "An electron that might trap itself beside it wasn't sought. Only the nearest neighbours are listed, so longer bonds may be left out.", "The remaining notes are on the crystal's structure and ground state.", "The gap in r²SCAN is typically 20 to 30% too narrow, by our tests."], "structure": {"cell": {"a": 5.298, "c": 10.646}, "sites": [["Be", "2a", 0, 0, 0], ["Be", "2c", 0, 0.5, 0.25], ["Sn", "2b", 0, 0, 0.5], ["Ge", "2d", 0, 0.5, 0.75], ["P", "8g", 0.2121, 0.235, 0.1302]], "relaxed_in": "r²SCAN", "starting_structure": "a calculated one from the Open Quantum Materials Database"}, "values": {"host_band_gap_eV": 1.63, "stable_charges": [0], "transition_levels": [], "formation_energy_with_fermi_level_at_valence_band_top_eV": {"0": 0.02}, "formation_energy_with_fermi_level_in_mid_gap_eV": 0.02, "growth_for_these_energies": {"favours_the_defect": "most", "chemical_potentials_from_elements_at_0_K_eV": {"Sn": 0.0, "Ge": -0.16}, "in_equilibrium_with": ["the phases into which the crystal would decompose, in its place", "elemental Sn", "solid BeP₂ from the Materials Project", "solid BeGeP₂ from the Materials Project"]}}, "ground_state": {"method": "r²SCAN", "program": "our DFT code", "energy_above_hull_meV_per_atom": 15, "magnetic_order": "none"}, "notes_on_the_results": {"notes": ["Aligned by the mean electrostatic potential, HSE06's valence-band top lies 0.29 eV below r²SCAN's, and its conduction-band bottom 0.16 eV above r²SCAN's, whose gap is 1.18 eV with the supercell's settings. These values leave out spin–orbit coupling, which narrows the ground state's gap by 0.03 eV. Unless it is said below, a deep level stays put while those edges move, so its depth changes by that edge's shift.", "The defect is neutral at every Fermi level, with no level in the gap.", "At a charge of 0, it has 4 P at 2.49 Å, where Ge had 4 P at 2.35 Å.", "These energies put the crystal 15 meV per atom above its competing phases of other formulas, which is within the functional's error, so it is taken as level with them, which narrows the chemical potentials' range or fixes them."], "on_the_method": {"known_error": "This sort of defect wasn't checked systematically, but donors' levels deeper than 0.1 eV were 0.4 eV from measured ones on average, and anion vacancies' 0.6 eV; formation energies were 0.5 eV off for Schottky and Frenkel pairs, nearly all in halides, and a like calculation of neutral oxygen vacancies was 0.8 eV off."}}, "run_times": {"this_property": ["Our DFT code, r²SCAN single point (8 atoms, 75 k-points): 8 s on 4 vCPUs (Intel Xeon Platinum 8259CL).", "Our DFT code, HSE06 single point with band energies, 2 runs (8 atoms, 5×5×5 k-mesh): 53 s (bands at 1 k-point) and 65 s (bands at 3 k-points) on 16 vCPUs (Intel Xeon).", "Our DFT code, r²SCAN single point with band energies (8 atoms, 128 k-points, bands at 4 k-points): 6 s on 4 vCPUs (AMD EPYC).", "Our DFT code, r²SCAN DFPT Γ-point phonons, permittivity and Born charges with their ground state (8 atoms, 144 k-points, further k-points of its own for the field's response): 26 s on 16 vCPUs (AMD EPYC).", "pydefect, finite-size charge corrections, 11 runs: 1 to 3 s each on 4 vCPUs (AMD EPYC), summing to 20 s.", "Its runs, timed or not, include those on the perfect crystal, and any on an element, but not those behind its hull of competing phases."]}}